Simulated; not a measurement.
{"formula": "Pt2Sc2O7", "space_group": "Fd-3m", "property": "dielectric response", "method": {"name": "r²SCAN perturbation theory, at 0 K", "program": "dft", "known_error": "In our tests against measurements, in r²SCAN, electronic permittivities over 5, in transition metals' compounds, were typically 16% too high (12 crystals), and static ones under 20 in those compounds were 13% off (10, mostly measured at room temperature)."}, "notes": ["The indices and the reflectance, at normal incidence, hold well below the gap and above the vibrations, and the polarisability is by Clausius and Mossotti's relation.", "Tensors have x along a and y in the plane of a and b, and a Born tensor is that of the atom at its site's listed position, with a row for each direction of the field. An element's sites are numbered in the structure's order.", "The listed frequencies are harmonic, at Γ and transverse, with each degenerate set given once. Stability away from Γ wasn't calculated.", "The values leave out spin–orbit coupling.", "The remaining notes are on the crystal's structure and ground state.", "In our tests on compounds of Rh, Ir, Pd, Pt or Au with oxygen or a halogen, the gap in r²SCAN was typically 30 to 50% narrower than HSE06's, which may itself be too wide."], "caution": "Some of these results are doubtful; see the notes after them.", "structure": {"origin_choice": 2, "cell": {"a": 9.86}, "sites": [["Pt", "16c", 0, 0, 0], ["Sc", "16d", 0.5, 0.5, 0.5], ["O", "8b", 0.375, 0.375, 0.375], ["O", "48f", 0.3486, 0.125, 0.125]], "relaxed_in": "r²SCAN", "starting_structure": "a calculated one from the Materials Project"}, "values": {"static_permittivity": 17.7, "electronic_permittivity": 6.74, "ionic_permittivity": 11.0, "refractive_index": 2.6, "principal_refractive_indices": [2.597, 2.597, 2.597], "birefringence": 0.0, "reflectance_below_the_gap": 0.197, "electronic_polarisability_Å3_per_formula_unit": 18.8, "static_permittivity_tensor": [[17.7, 0, 0], [0, 17.7, 0], [0, 0, 17.7]], "electronic_permittivity_tensor": [[6.74, 0, 0], [0, 6.74, 0], [0, 0, 6.74]], "born_charges_e": [{"site": "Pt", "mean": 2.65, "tensor": [[2.65, -1.1, -1.1], [-1.1, 2.65, -1.1], [-1.1, -1.1, 2.65]]}, {"site": "Sc", "mean": 4.03, "tensor": [[4.03, -0.01, -0.01], [-0.01, 4.03, -0.01], [-0.01, -0.01, 4.03]]}, {"site": "O1", "mean": -2.71}, {"site": "O2", "mean": -1.78, "tensor": [[-1.47, 0, 0], [0, -1.93, 0.76], [0, 0.76, -1.93]]}], "infrared_active_frequencies_cm-1": [156, 198, 251, 342, 370, 579, 673], "permittivity_that_each_adds": [5.99, 0.36, 0.4, 0.04, 3.1, 0.29, 0.81], "other_optical_frequencies_cm-1": [144, 147, 186, 249, 263, 268, 375, 406, 424, 427, 488, 528, 534, 561, 581, 698, 710, 747], "highest_polar_longitudinal_frequency_cm-1": 727}, "ground_state": {"method": "r²SCAN", "program": "dft", "energy_above_hull_meV_per_atom": 0, "magnetic_order": "none"}, "notes_on_the_results": {"notes": ["The k-mesh may be coarse for the vibrations. It wasn't refined further, since a small error in their forces would change the static permittivity by under 4%.", "Of the 11.0 that the ions add to the mean permittivity, 5.99 comes from the vibration at 156 cm⁻¹ (kinetic energy 48% Sc and 48% Pt) and 3.10 from that at 370 cm⁻¹ (89% O). The polar vibrations' mean frequency, weighted by what each adds and taken over inverse squares, is 195 cm⁻¹.", "The lowest optical vibration's kinetic energy is 96% Sc, and the highest one's 100% O.", "The structure's symmetry forbids piezoelectricity."]}, "run_times": {"this_property": ["r²SCAN DFPT Γ-point phonons, permittivity and Born charges with their ground state (22 atoms, 4×4×4 k-mesh, further k-points of its own for the field's response): 45 s on 16 vCPUs (AMD EPYC)."]}}